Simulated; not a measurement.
{"formula": "LaIr3Pd2", "space_group": "P6/mmm", "property": "electric field gradients and quadrupole couplings", "method": {"name": "r²SCAN", "program": "our DFT code", "known_error": "These runs use's own PAW data, which differ from the ground state's."}, "notes": ["The gradients are for atoms at rest. Vzz is the tensor's principal value of largest size. A coupling is the size of eQVzz/h, for the isotope's tabulated quadrupole moment Q (Stone, IAEA, INDC(NDS)-0833, 2021).", "Spin–orbit coupling is left out, which can move the gradients at and beside Ir. In our tests it moved some heavy elements' by next to nothing, and Bi's in Bi₂Se₃ by over half."], "caution": "Some of these results are doubtful; see the notes after them.", "structure": {"cell": {"a": 5.308, "c": 4.388}, "sites": [["La", "1a", 0, 0, 0], ["Ir", "3g", 0.5, 0, 0.5], ["Pd", "2c", "1/3", "2/3", 0]], "relaxed_in": "r²SCAN", "starting_structure": "a calculated one from the Alexandria database"}, "values": {"sites": {"La": {"Vzz_1e21_V_per_m2": 6.3, "asymmetry": 0.0, "isotope": "139La", "quadrupole_coupling_size_MHz": 31.4, "highest_NQR_line_MHz": 6.72}, "Ir": {"Vzz_1e21_V_per_m2": -12.0, "asymmetry": 0.08, "Vzz_axis": "at right angles to c", "isotope": "191Ir", "quadrupole_coupling_size_MHz": 237, "highest_NQR_line_MHz": 119}, "Pd": {"Vzz_1e21_V_per_m2": -7.5, "asymmetry": 0.0, "isotope": "105Pd", "quadrupole_coupling_size_MHz": 120, "highest_NQR_line_MHz": 35.9}}}, "ground_state": {"method": "r²SCAN", "program": "our DFT code", "energy_above_hull_meV_per_atom": 56, "magnetic_order": "none"}, "notes_on_the_results": {"notes": ["Among the atoms of Ir, Vzz lies along 3 different directions.", "By Löwdin's projections in our DFT code, Ir's d orbitals hold 7.94 electrons, and dxy + dx²−y² − (dxz + dyz)/2 − dz² is +0.29, with z along the axis of Vzz. These counts move charge from anions to cations, so they compare only between sites with like neighbours, and to about 0.03 electron. A positive imbalance makes Vzz more positive, but uneven p orbitals, which aren't counted, often outweigh it.", "The gradient at Pd is what is left of large parts that cancel. In our repeats of gradients over 0.3 × 10²¹ V/m² that passed our other checks, our DFT code's and VASP's sizes differed by over a quarter at 3 of 36 sites of Pd.", "The gradient at Ir is less sure than the known error says.", "At La and Pd, a coarser mesh of k-points may change the gradient by up to a quarter, or by 0.04 × 10²¹ V/m² where it is small."]}, "run_times": {"this_property": ["Our DFT code, r²SCAN single point with electric field gradients (6 atoms, 4,864 k-points): 2.1 min on 4 vCPUs (Intel Xeon).", "Our DFT code, r²SCAN single point with electric field gradients on a coarser k-mesh as a check (6 atoms, 2,160 k-points): 42 s on 4 vCPUs (Intel Xeon).", "Our DFT code, r²SCAN single point (6 atoms, 1,100 k-points): 20 s on 4 vCPUs (Intel Xeon).", "Together these used 12 vCPU-minutes."]}}